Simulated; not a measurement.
{"formula": "Zn3InGaO6", "space_group": "R3m", "property": "band gap under pressure", "method": {"name": "r²SCAN, from cells of slightly less and more volume with the shape and atoms relaxed, at 0 K", "program": "dft", "known_error": "In our tests of r²SCAN on nine mostly stiff crystals without moments, the gap's dE/d ln V was on average 1.0 eV from the measured one and its dE/dP 7 meV per GPa, though a soft crystal's error per GPa can be many times that."}, "notes": ["The remaining notes are on the crystal's structure and ground state.", "The gap of an oxide of Zn, Cd, In or tetravalent Sn in r²SCAN is often half the real one."], "values": {"gap_slope_with_pressure_meV_per_GPa": 17.0, "gap_slope_with_log_volume_eV": -2.85, "least_direct_gap_slope_with_log_volume_eV": -2.85, "hydrostatic_bulk_modulus_GPa": 168}, "structure": {"cell": {"a": 3.288, "c": 41.393}, "sites": [["Zn", "3a", 0, 0, 0], ["Zn", "3a", 0, 0, 0.1243], ["Zn", "3a", 0, 0, 0.5197], ["In", "3a", 0, 0, 0.2599], ["Ga", "3a", 0, 0, 0.3955], ["O", "3a", 0, 0, 0.0624], ["O", "3a", 0, 0, 0.1719], ["O", "3a", 0, 0, 0.3481], ["O", "3a", 0, 0, 0.4431], ["O", "3a", 0, 0, 0.5671], ["O", "3a", 0, 0, 0.9528]], "relaxed_in": "r²SCAN", "starting_structure": "a calculated one from the Materials Project"}, "ground_state": {"method": "r²SCAN", "program": "dft", "energy_above_hull_meV_per_atom": 14, "band_gap_eV": 1.56, "magnetic_order": "none"}, "notes_on_the_results": {"notes": ["With 2% less and more volume (steps of 0.02 in ln V), and the shape and atoms relaxed, the pressure changes by +3.50 and −3.20 GPa, which is a bulk modulus of 168 GPa. Each 1% of volume changes a by 0.34% and c by 0.33%.", "The r²SCAN gap changes by +57 meV when squeezed and by −58 meV when stretched, so dE/d ln V is −2.85 eV and dE/dP is 17.0 meV per GPa.", "The gap stays direct, so the least direct gap has nearly the same slope."]}, "run_times": {"this_property": ["r²SCAN relaxation in a fixed cell, 5 runs (11 atoms, 361 k-points): from 7 s (1 step) to 12 s (5 steps) on 16 vCPUs (AMD EPYC), summing to 50 s.", "r²SCAN single point with band energies, 3 runs (11 atoms, 100 k-points, bands at 39 k-points): 11 to 14 s each on 4 vCPUs (AMD EPYC), summing to 39 s.", "Together these used 16 vCPU-minutes."]}}